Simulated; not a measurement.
{"formula": "ZrPt8Al2", "space_group": "Immm", "property": "optical response and colour of a metal", "method": {"name": "r²SCAN", "program": "dft", "known_error": "In our tests on 21 metals, its reflectance near 633 nm missed the measured one by 4 percentage points in the median, but by 19 to 28 in copper, TiN and AuAl₂, and in an earlier test by 38 in VN."}, "notes": ["The spectrum is that of independent particles, without local fields or spin–orbit coupling. The free electrons' damping isn't calculated, but taken as 0.1 eV. The transitions between bands are smeared by 0.1 eV, and their lifetimes, which would smooth peaks and dips, are left out.", "A reflectance is a flat surface's at normal incidence, and the colour is that of its mirror reflection in daylight. They and ε are means over polarisations. The film is free-standing and has that mean ε, and the sunlight is AM1.5G. The sphere is far smaller than the wavelength, and a value for a range is a mean over photon energy.", "The lowest plasmon is taken as the first energy at which ε₁ rises through zero with an ε₂ under 2, or under 5 if that zero is sharp. The strongest peak of energy loss can lie far higher. Over 8 eV ε₁ often grazes zero, so the plasmon can be many eV wide, and another zero could have counted. Its energy hasn't been tested against measurement."], "structure": {"cell": {"a": 4, "b": 7.055, "c": 12.29}, "sites": [["Zr", "2a", 0, 0, 0], ["Pt", "4h", 0, 0.2016, 0.5], ["Pt", "4j", 0.5, 0, 0.1501], ["Pt", "8l", 0, 0.2802, 0.1652], ["Al", "4i", 0, 0, 0.3179]], "relaxed_in": "r²SCAN", "starting_structure": "a calculated one from the Alexandria database"}, "values": {"unscreened_plasma_energy_of_free_electrons_eV": 3.98, "least_unscreened_plasma_energy_over_polarisations_eV": 3.56, "polarisation_of_plasmon_and_onset": "along b", "lowest_plasmon_eV": 20.33, "interband_onset_eV": null, "reflectance_percent": {"450 nm": 55, "550 nm": 57, "633 nm": 59, "650 nm": 59}, "permittivity_at_633_nm": {"ε1": -0.25, "ε2": 26}, "interband_ε2": {"0.5 eV": 72, "0.75 eV": 39, "1 eV": 30, "1.25 eV": 29, "1.5 eV": 31, "2 eV": 25, "3 eV": 17, "5 eV": 8.8}, "plasmonic_quality_−ε1/ε2_at_633_nm": 0.01, "colour_CIELAB": {"L*": 80, "a*": 0, "b*": 2, "C*": 2}, "sunlight_absorbed_by_an_opaque_piece_percent": 40, "daylight_through_a_10_nm_film_percent": 18, "width_of_hyperbolic_range_eV": 0.0, "absorption_of_a_small_sphere_in_water_um2_per_um3": {"400 to 700 nm": 13, "700 to 1350 nm": 4.3}, "mean_interband_ε2_from_800_to_2500_nm": 36}, "ground_state": {"method": "r²SCAN", "program": "dft", "energy_above_hull_meV_per_atom": 84, "magnetic_order": "none"}, "notes_on_the_results": {"notes": ["The free electrons' plasma energy is 3.98 eV (4.0 along a, 4.3 along b and 3.6 along c). The plasmon is given for light polarised along b, where the crystal conducts best. That polarisation's ε₁ first rises through zero at 1.28 eV, but with an ε₂ of 24 that is too damped to count as a plasmon. The lowest zero that is sharp, or has little loss, is the plasmon at 20.33 eV.", "For light polarised along b, the ε₂ of the transitions between bands is already over 1 at 0.3 eV, the lowest energy that is looked at, so no onset is given. A clear window, in which it stays under 1 just above the plasmon, is looked for only where the plasmon lies under 5 eV.", "At 633 nm, by axis, ε is −0.92 + 26i along a, −5.8 + 25i along b and 6.0 + 28i along c. Depending on the polarisation, it reflects 58% along a, 62% along b and 56% along c, a contrast of 6 points.", "The absorption of a small sphere of it in water has no strong, clear peak between 0.5 and 5 eV, but rises to 58 μm² per μm³ by 5 eV. The sphere's plasmon needs ε₁ near −3.5 and a small ε₂.", "From 1.64 eV to 2.77 eV, ε₁ is negative for one polarisation and positive for another, and that is the widest of several such stretches. But to count as hyperbolic it has to be larger in size than ε₂ in both, and no such range is 0.05 eV wide. Within that stretch it comes nearest at 1.84 eV, where ε is 0.41 + 32i along a, −7.3 + 28i along b and 7.1 + 26i along c."]}, "run_times": {"this_property": ["r²SCAN single point with independent-particle optics (11 atoms, 432 k-points, 180 bands, k·p interpolation between the k-points): 4.3 min on 4 vCPUs (Intel Xeon)."]}}